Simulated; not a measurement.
{"formula": "Mg2Ag3In", "space_group": "C2/c", "property": "electric field gradients and quadrupole couplings", "method": {"name": "r²SCAN", "program": "dft", "known_error": "In our tests on 74 crystals, 83 quadrupole couplings of various elements lay typically 10% from the measured ones, and within 25% four times in five, though small ones can be far off."}, "notes": ["The gradients are for atoms at rest. Vzz is the tensor's principal value of largest size. A coupling is the size of eQVzz/h, for the isotope's tabulated quadrupole moment Q (Stone, IAEA, INDC(NDS)-0833, 2021). A site's number counts its element's sites in the structure's order.", "Spin–orbit coupling is left out, which can move the gradients at and beside In. In our tests it moved some heavy elements' by next to nothing, and Bi's in Bi₂Se₃ by over half."], "caution": "Some of these results are doubtful; see the notes after them.", "structure": {"cell": {"a": 14.534, "b": 5.816, "c": 5.325, "beta": 93.92}, "sites": [["Mg", "8f", 0.1687, 0.1264, 0.0913], ["Ag", "4e", 0, 0.8826, 0.25], ["Ag", "8f", 0.1683, 0.3712, 0.5852], ["In", "4e", 0, 0.3741, 0.25]], "relaxed_in": "r²SCAN", "starting_structure": "a calculated one from the Alexandria database"}, "values": {"sites": {"Mg": {"Vzz_1e21_V_per_m2": 0.24, "asymmetry": 0.06, "isotope": "25Mg", "quadrupole_coupling_size_MHz": 1.16, "highest_NQR_line_MHz": 0.349}, "Ag1": {"Vzz_1e21_V_per_m2": -2.36, "asymmetry": 0.65}, "Ag2": {"Vzz_1e21_V_per_m2": -3.04, "asymmetry": 0.61}, "In": {"Vzz_1e21_V_per_m2": -2.9, "asymmetry": 0.86, "Vzz_axis": "along a", "isotope": "115In", "quadrupole_coupling_size_MHz": 54.1, "highest_NQR_line_MHz": 8.44}}}, "ground_state": {"method": "r²SCAN", "program": "dft", "energy_above_hull_meV_per_atom": 62, "magnetic_order": "none"}, "notes_on_the_results": {"notes": ["At In, a coarser mesh of k-points changes the gradient by 6%.", "By Löwdin's projections, In's p orbital along the axis of Vzz holds 1.10 electrons, and the two across it 0.91 each on average. These counts move charge from anions to cations, so they compare only between sites with like neighbours, and to about 0.03 electron. In our tests an imbalance of under 0.2 electron followed the gradient poorly.", "At Mg, Ag1 and Ag2, a coarser mesh of k-points may change the gradient by up to a quarter, or by 0.04 × 10²¹ V/m² where it is small.", "Where the asymmetry is near 1, Vzz's sign and axis say little.", "The remaining notes are on the crystal's structure and ground state.", "Another structure of this formula, one built by analogy with a form of Y₃Mg₂In, in space group P-3m1, lies 62 meV per atom below the crystal."]}, "run_times": {"this_property": ["r²SCAN single point with electric field gradients, 2 runs (12 atoms): 20 s (448 k-points) and 34 s (864 k-points) on 16 vCPUs (Intel Xeon).", "r²SCAN single point (12 atoms, 448 k-points): 36 s on 16 vCPUs (Intel Xeon).", "Together these used 24 vCPU-minutes."]}}